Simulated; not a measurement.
{"formula": "Rh12ZnB6", "space_group": "Im-3", "property": "relaxed structure and formation energy", "method": {"name": "r²SCAN", "program": "dft", "known_error": "On alloys and other crystals with few anions or none in our tests, it missed measured formation enthalpies by 0.05 eV per atom and volumes by 1.5% on average. Its competing phases and elements may have used any of our builds. Put on one zero, their energies agreed within 0.13 meV per atom in nine of ten, but about one magnetic run in fifty ended in another state."}, "notes": ["A learned potential took the relaxation's first steps, and DFT finished it. No distortion of lower symmetry was looked for, except any that an order of spins or orbitals brings, so the crystal may be unstable against one.", "The hull is built from a list of measured and predicted phases of these elements, in the same method. Most of those were relaxed by a learned potential and then loosely by DFT, which in a few left the potential's cell as it was.", "In our tests the cohesive energies of 22 transition metals missed by 0.4 eV per atom on average, and a compound carries its elements' errors in proportion.", "The states at the Fermi level are averaged over about 0.1 eV.", "The formation energy is relative to fcc Rh, hcp Zn and α-rhombohedral B.", "Our list of phases has no other structure of this formula, so none was compared."], "caution": "Some of these results are doubtful; see the notes after them.", "values": {"formation_energy_eV_per_atom": -0.315, "energy_above_hull_meV_per_atom": 35, "cohesive_energy_eV_per_atom": 5.78, "band_gap_eV": 0.0, "states_at_fermi_level_per_eV_per_atom": 0.76, "unenhanced_sommerfeld_coefficient_mJ_per_K2_per_mol_of_atoms": 1.8, "density_g_per_cm3": 10.44, "volume_Å3_per_atom": 11.43, "magnetic_order": "ferromagnetic", "kind_of_order_is_decided_in_this_method": false, "net_moment_μB_per_formula_unit": 1.74, "dimensions_of_bonding": 3, "is_polar": false, "nearest_neighbours_Å": {"B–B": 1.82, "Rh–B": 2.08, "Rh–Zn": 2.71}, "neighbours": {"Rh": "3 B (1 at 2.08 and 2 at 2.20 Å), 1 Zn at 2.71 Å and 10 Rh at 2.77 to 2.91 Å [1 more B at 2.79 Å]", "Zn": "12 Rh at 2.71 Å [icosahedron]", "B": "1 B at 1.82 Å and 6 Rh (2 at 2.08 and 4 at 2.20 Å)"}, "lowest_mixture_of_other_formulas": [{"formula": "Rh2B", "space_group": "P2_1/m", "share_of_atoms": 0.789, "formation_energy_eV_per_atom": -0.316, "structure_is_from": "our own calculations"}, {"formula": "Rh2ZnB", "space_group": "Cmcm", "share_of_atoms": 0.21, "formation_energy_eV_per_atom": -0.48, "structure_is_from": "OQMD"}], "energy_above_that_mixture_meV_per_atom": 35}, "structure": {"cell": {"a": 7.572}, "sites": [["Rh", "24g", 0, 0.1829, 0.308], ["Zn", "2a", 0, 0, 0], ["B", "12e", 0.1202, 0, 0.5]], "relaxed_in": "r²SCAN", "before_relaxation": {"source": "a calculated one from the Alexandria database", "space_group": "Im-3", "cell": {"a": 7.642}, "sites": [["Rh", "24g", 0, 0.1831, 0.308], ["Zn", "2a", 0, 0, 0], ["B", "12e", 0.1195, 0, 0.5]]}}, "notes_on_the_results": {"notes": ["The magnetic order is undecided, since the lowest states are too close to rank with confidence. DFT often gives a metal weak moments that the real one lacks, so this one's may not be real."]}, "run_times": {"relaxation_and_ground_state": ["The learned potential PET-MAD, first guess at the structure, which DFT may not use (19 atoms): 12 s on 4 vCPUs (AMD EPYC).", "r²SCAN single point, 4 runs (19 atoms): from 11 s (6×6×6 k-mesh, light settings) to 28 s (8×8×8 k-mesh) on 4 vCPUs (Intel Xeon), summing to 80 s.", "r²SCAN single point, 26 runs (spin-polarised): from 9 s to 2.9 min (both of those: 19 atoms, 6×6×6 k-mesh, light settings) on 16 vCPUs, summing to 23 min.", "r²SCAN relaxation (19 atoms, 6×6×6 k-mesh, spin-polarised, 5 steps): 44 s on 16 vCPUs (Intel Xeon).", "r²SCAN single point with band energies (19 atoms, 8×8×8 k-mesh, bands at 57 k-points, spin-polarised): 33 s on 16 vCPUs (Intel Xeon).", "Together these used 6.5 vCPU-hours."]}}